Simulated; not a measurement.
{"formula": "KYSeS", "space_group": "R3m", "property": "effective masses", "method": {"name": "r²SCAN+rVV10 without spin–orbit coupling or phonons, as the bare bands' conductivity masses, averaged over each edge's carriers at 300 K", "program": "The DFT code and BoltzTraP2 26.3.1", "known_error": "In our tests against HSE06 with spin–orbit coupling, r²SCAN's mean masses were 8% off for the electrons of 12 semiconductors and 13% off for the holes of nine, which were mostly too light."}, "notes": ["A carrier's mass is the harmonic mean over directions.", "The distance to the next band is the least at one k-point, among the states within 0.1 eV of the edge.", "Spin–orbit coupling splits a degenerate valence top, and can make the holes' density-of-states mass lighter.", "Coordinates of k are in the reciprocal axes of the conventional cell.", "The remaining notes are on the crystal's structure and ground state.", "The gap in r²SCAN+rVV10 is typically 20 to 30% too narrow, by our tests."], "structure": {"cell": {"a": 4.099, "c": 22.245}, "sites": [["K", "3a", 0, 0, 0], ["Y", "3a", 0, 0, 0.4945], ["Se", "3a", 0, 0, 0.2337], ["S", "3a", 0, 0, 0.7629]], "relaxed_in": "r²SCAN+rVV10", "starting_structure": "a calculated one from the Open Quantum Materials Database"}, "values": {"electron_mass_mₑ": 0.56, "electron_masses_by_direction_mₑ": {"in the ab plane": 0.5, "along c": 0.74}, "electron_density_of_states_mass_mₑ": 1.4, "effective_density_of_conduction_states_at_300_K_per_cm3": 4.3e+19, "conduction_bottom_at": "zone-boundary point k = (0, 0.5, 1)", "distance_to_the_next_conduction_band_eV": 2.31, "hole_mass_mₑ": 0.82, "hole_masses_by_direction_mₑ": {"in the ab plane": 0.59, "along c": 3.7}, "hole_density_of_states_mass_mₑ": 1.6, "effective_density_of_valence_states_at_300_K_per_cm3": 5.1e+19, "valence_top_at": "Γ", "distance_to_the_next_valence_band_eV": 0.0}, "ground_state": {"method": "r²SCAN+rVV10", "program": "dft", "energy_above_hull_meV_per_atom": 5, "magnetic_order": "none"}, "notes_on_the_results": {"notes": ["Two bands meet at the valence top, to within 5 meV."]}, "run_times": {"this_property": ["r²SCAN+rVV10 single point with band energies, 6 runs (4 atoms, 100 k-points): from 5 s (bands at 58 k-points) to 12 s (bands at 320 k-points) on 4 vCPUs (AMD EPYC), summing to 53 s.", "BoltzTraP2, band interpolation and Boltzmann transport (4 atoms, 4 bands, 612 irreducible k-points): 32 s on 4 vCPUs (Intel Xeon).", "Together these used 5.7 vCPU-minutes."]}}